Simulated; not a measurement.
{"what": "Modifying a surface, as before an etch: NH₂ replaced by F, on AlN(10-10), with one NH₂ on each top Al and one H on each top N", "coverage": "1 exchange in the cell, which is 1.1 per nm², or 1/6 for each (1×1) cell of the unreconstructed face", "series": "The coverage changes, through 1, 2, 4 and 6 in the cell.", "method": "Plane-wave PAW DFT in our DFT code, with a smooth cutoff centred on 570 eV, a Γ-centred 2×2 mesh, a dipole correction, and Gaussian smearing of 0.02 eV, extrapolated to zero. Slabs and gases were relaxed in r²SCAN+rVV10. RPBE, rev-vdW-DF2 and HSE06 are single points on the r²SCAN+rVV10 structures and lattice, and of those only rev-vdW-DF2 has dispersion. The cell keeps the untreated lattice, so a modified layer can be strained. Energies have no zero-point, thermal or spin–orbit terms, and none is a barrier. Each slab's energy had a search for lower electronic states, spin-polarised ones included (a lighter one in HSE06). Each gas is the lowest of a few shapes, in each functional's own lowest spin, which needn't be the measured ground state.", "starting_surface": "Al₄₈H₃₆N₆₀, over 92.6 Å². The slab was cut from the bulk crystal, with 4 bilayers and the same ending on its back. That and the lowest 2 bilayers are held. The best arrangements from annealing with the learned potential PET-MAD-S were at most 0.01 eV lower in DFT.", "search": "Basin hopping with short anneals, on the learned potentials PET-MAD-XS and PET-MAD-S (1.6), which have no spin, tried 4,365 structures, with the added atoms on the surface, in its bonds and beneath it. The lowest structures on like materials and with other added elements were also tried here, first on a learned potential. The surface's own atoms could move, but none was added or lost beyond the exchange, which fixes only the net composition. A structure didn't count if a molecule had come off (but for a hydride that hydrogen bonds hold), if two like added atoms had bonded, if one lay among the held atoms, or if it stood over 6 Å above the starting top. DFT calculated 12 of them and relaxed 8, with PET-MAD-S choosing the optimiser's steps. The lowest in this cell needn't be the real surface's form, nor one that it can reach.", "known_errors": "This surface's values haven't been checked against measurements. On elemental metals, r²SCAN+rVV10 overbound 14 measured adatoms by a mean 12% of their bonds (0.41 eV), and RPBE erred by 5%. Against nine measured enthalpies of reactions among main-group gases, the bare electronic energies were off by a mean 2% (0.16 eV) in r²SCAN+rVV10, 8% in RPBE, 5% in rev-vdW-DF2 and 2% in HSE06. Against four of tungsten's fluorides, which also lack spin–orbit coupling, r²SCAN+rVV10 overbound by a mean 7% (0.9 eV). Removal energies haven't been checked against measurements, and aren't etch rates. They can jump by several eV between coverages, with how well the hole heals. Of about 1,600 whose remaining atoms another calculation also reached, a fifth were over 10% lower with the rest in its lowest known form. RPBE's removal energies can be far below the others'. In one test each on Si, TiN and HfO₂, relaxing the slabs in RPBE at its own volume raised them by 1, 5 and 19% (up to 0.65 eV), which closed under a fifth of that difference. A second search, twice as hard and from another seed, ended over 0.05 eV a cell above or below the first in 3 of 78 plain overlayers, and in 33 of 76 rebuilt layers. Those 33 differed by a median 3% of the mean reaction energy (0.04 eV), and four by over 10%. On the same structures and one k-point, VASP differed from our DFT code by a mean 0.7% in both 173 reaction energies (0.01 eV) and 100 removal energies (0.03 eV).", "lowest_structure_in_r²SCAN+rVV10": "The added atoms lie on the surface, and break none of its back bonds.", "reaction_energies_eV (negative is downhill)": [{"reaction": "NH₂(surface) + HF(g) → F(surface) + NH₃(g)", "mean_from_the_starting_surface": {"r²SCAN+rVV10": -1.45, "RPBE": -1.55, "rev-vdW-DF2": -1.37, "HSE06": -1.48}, "methods_on_its_sign": "they agree"}, {"reaction": "NH₂(surface) + 1/2 F₂(g) → F(surface) + 1/2 N₂(g) + H₂(g)", "mean_from_the_starting_surface": {"r²SCAN+rVV10": -3.26, "RPBE": -3.44, "rev-vdW-DF2": -3.24, "HSE06": -3.27}, "methods_on_its_sign": "they agree"}], "the_modified_layer": {"about": "All in r²SCAN+rVV10, as means over each group. For the surface's own atoms, two numbers are the values before and after the modification. Bonds are judged by distance. A back bond joins two of the starting surface's atoms, other than H and terminal groups, and counts as broken once it's 25% longer or another atom has gone into it. ICOHP (more negative for a stronger covalent bond, and not a bond energy) and the bond order ICOBI come from our DFT code's own, still provisional projection, and compare only between bonds of the same elements. Bader's charges are left out where their basins are in doubt. Löwdin's depend on the projection, and show only trends.", "added_atoms": [{"atoms": "1 F, bonded to 1 Al", "height_over_those_Å": 1.6, "Bader_charge_e": -0.9, "Löwdin_charge_e": -0.55, "F–Al": {"length_Å": 1.693, "ICOHP_eV": -7.31, "ICOBI": 0.57}}], "lowest_and_highest_added_atom_over_the_starting_top_Å": [-0.95, -0.95], "mean_distance_to_the_nearest_like_added_atom_Å": {"F": 9.95}, "the_surface's_atoms": [{"atoms": "1 Al, bonded to 1 F of the added atoms", "rise_Å": -0.07, "Bader_charge_e": [2.51, 2.53], "change_of_Löwdin_charge_e": 0.12, "back_bonds_an_atom": {"before": 3.0, "kept": 3.0}, "kept_back_bonds": {"to": "N", "length_Å": [1.898, 1.876], "ICOHP_eV": [-5.41, -5.62], "ICOBI": [0.58, 0.597]}}], "broken_back_bonds_in_the_cell": 0}, "levels_eV": {"about": "The edges are the highest filled and lowest empty levels on the mesh, from the vacuum over the top face. The whole slab's are often states of its untreated back, so the upper half's take only levels with a third or more of their weight above about the starting slab's middle, and can jump by 1 eV or more as a level crosses that share. They are a thin slab's, which may be surface states, and aren't the bulk's ionisation energy or electron affinity.", "edges": {"r²SCAN+rVV10": {"before": {"whole_slab": [-5.29, -1.14], "upper_half": [-5.29, -1.14]}, "after": {"whole_slab": [-5.55, -1.37], "upper_half": [-5.55, -1.11]}}, "HSE06": {"before": {"whole_slab": [-5.93, -1.02], "upper_half": [-5.93, -1.02]}, "after": {"whole_slab": [-6.21, -1.27], "upper_half": [-6.21, -1.03]}}}, "rise_of_the_vacuum_level_over_the_held_atoms'_potential": {"r²SCAN+rVV10": 0.27, "RPBE": 0.26, "rev-vdW-DF2": 0.26, "HSE06": 0.28}}, "other_structures": {"others_that_r²SCAN+rVV10_relaxed_to_within_0.01_to_0.2_eV_a_cell": 2}, "structure": {"about": "Relaxed in r²SCAN+rVV10, in Cartesian Å, and without its 96 deepest atoms.", "cell": [[10.556, 0.0, 0.0], [-4.685, 8.773, 0.0], [0.0, 0.0, 34.0]], "added": ["F 8.32 1.00 15.08"], "others": ["H -2.32 7.12 16.04", "H 5.46 5.53 16.04", "H 2.67 4.14 16.03", "H 0.36 8.45 16.01", "H -0.26 1.99 15.83", "H 1.30 2.55 15.78", "H 4.24 3.97 15.61", "H 1.92 8.65 15.61", "H -0.78 6.86 15.58", "H 7.03 5.50 15.58", "N 3.29 3.88 15.27", "N -1.74 6.81 15.27", "N 1.03 8.29 15.27", "N 6.08 5.34 15.26", "N 0.50 2.28 15.23", "H 4.62 7.84 14.39", "H 6.93 3.46 14.38", "H -0.89 4.90 14.38", "H 4.18 2.00 14.37", "H 1.85 6.41 14.37", "H 1.43 0.59 14.34", "Al 0.61 8.76 13.55", "Al -2.12 7.30 13.55", "Al 2.95 4.37 13.55", "Al 5.70 5.84 13.55", "Al 0.21 2.90 13.55", "Al 8.03 1.45 13.48", "N 4.78 7.51 13.44", "N 7.14 3.11 13.43", "N -0.68 4.57 13.43", "N 2.05 6.04 13.43", "N 4.39 1.66 13.43", "N 1.66 0.18 13.42", "N -0.49 7.53 12.62", "N 1.85 3.14 12.62", "N 4.59 4.61 12.62", "N -3.23 6.07 12.62", "N 6.93 0.21 12.60", "N -0.89 1.68 12.60", "Al 5.46 2.95 12.58", "Al 0.38 5.87 12.58", "Al -2.35 4.41 12.58", "Al 2.72 1.48 12.58", "Al 3.12 7.33 12.58", "Al -0.01 0.02 12.58"]}, "run_times": ["r²SCAN+rVV10 relaxation of the starting surface in our DFT code, with other functionals' single points (144 atoms): 499 s on 16 vCPUs (AMD EPYC).", "r²SCAN+rVV10 relaxations of a gas in our DFT code, with other functionals' single points, 5 runs (2 to 4 atoms): 29 to 1,851 s each on 8 vCPUs (AMD EPYC).", "relaxations with the treatment undone, on the learned potential PET-MAD-S (1.6): 604 s on 16 vCPUs (AMD EPYC).", "HSE06 single points in our DFT code, from r²SCAN+rVV10's states, 2 runs (142 to 144 atoms): 369 to 701 s each on 32 vCPUs (Intel Xeon).", "basin hopping on the learned potentials PET-MAD-XS and PET-MAD-S (1.6), 2 runs (142 atoms): 1,608 to 2,209 s each on 16 vCPUs (AMD EPYC, Intel Xeon).", "r²SCAN+rVV10 relaxations of a coverage's candidates in our DFT code, with other functionals' single points (142 atoms): 1,352 s on 16 vCPUs (AMD EPYC).", "relaxations with a learned potential, and not DFT, 3 runs (142 atoms): 1 s each on one shared H100.", "a look for atoms to remove, on the learned potential PET-MAD-S (1.6): 2 s on 16 vCPUs (Intel Xeon)."]}